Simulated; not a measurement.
{"formula": "Y3Ga4Al7", "space_group": "C2/m", "property": "plasma frequency and Fermi velocity", "method": {"name": "r²SCAN", "program": "The DFT code and BoltzTraP2 26.3.1", "known_error": "In our tests on 28 metals, its plasma frequencies missed the measured ones by 13% in the median and were mostly too high, most of all in the magnets Fe and FeSn, at 1.7 and 2.6 times the measured."}, "notes": ["BoltzTraP2 interpolated the bands from 4730 irreducible k-points. The sums over the Fermi surface are at 300 K, without spin–orbit coupling. The plasma frequency is Drude's, unscreened. All electrons are taken to have one mean free path λ, which isn't calculated. Correlations that make electrons heavier are left out."], "structure": {"cell": {"a": 15.839, "b": 4.169, "c": 9.822, "beta": 125.95}, "sites": [["Y", "2a", 0, 0, 0], ["Y", "4i", 0.3206, 0, 0.316], ["Ga", "4i", 0.1209, 0, 0.8411], ["Ga", "4i", 0.3375, 0, 0.7317], ["Al", "2c", 0, 0, 0.5], ["Al", "4i", 0.1566, 0, 0.4243], ["Al", "4i", 0.3231, 0, 0.9768], ["Al", "4i", 0.4898, 0, 0.7067]], "relaxed_in": "r²SCAN", "starting_structure": "a calculated one from the Alexandria database"}, "values": {"plasma_frequency_eV": 3.69, "rms_fermi_velocity_1e5_m_per_s": 5.76, "resistivity_times_mean_free_path_1e-16_ohm_m2": 22.7, "lowest_plasma_frequency_eV": 3.37, "highest_plasma_frequency_eV": 4.0, "resistivity_times_mean_free_path_along_best_axis_1e-16_ohm_m2": 20.1, "resistivity_times_mean_free_path_along_worst_axis_1e-16_ohm_m2": 26.2}, "ground_state": {"method": "r²SCAN", "program": "dft", "energy_above_hull_meV_per_atom": 12, "magnetic_order": "none"}, "notes_on_the_results": {"notes": ["The plasma frequency is 4.00 eV at 7° from the normal to the ab plane, 3.67 at 7° from a and 3.37 along b, with a root mean square of 3.69. On their own k-mesh, these sums have 0.29 states per eV and atom at the Fermi level.", "The resistivity times λ is 20.1 × 10⁻¹⁶ Ω m² at 12° from the normal to the ab plane, 22.6 at 12° from a and 26.2 along b, with a harmonic mean of 22.7."]}, "run_times": {"this_property": ["r²SCAN single point with band energies, 11 runs (14 atoms, 200 k-points): from 9 s (bands at 85 k-points) to 52 s (bands at 1,662 k-points) on 16 vCPUs, summing to 5.3 min.", "BoltzTraP2, band interpolation and Boltzmann transport, 4 runs (14 atoms, 6 bands): from 7 s (85 irreducible k-points) to 25 s (1,662 irreducible k-points) on 4 vCPUs (Intel Xeon), summing to 51 s.", "BoltzTraP2, band interpolation and Boltzmann transport (14 atoms, 6 bands, 4,730 irreducible k-points): 58 s on 32 vCPUs (Intel Xeon).", "Together these used 2.0 vCPU-hours."]}}